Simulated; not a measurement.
{"formula": "Co3Pt", "space_group": "Cmmm", "property": "Bader charges", "method": {"name": "r²SCAN, with Bader's analysis of the density", "program": "our DFT code", "known_error": "In our tests on over 100 crystals, our DFT code's and VASP's mean charges of an element differed by 0.01 e in the median, and by about 0.3 e at most, in perchlorates, where our DFT code's match a calculation with all the electrons."}, "notes": ["Sites are numbered by element in the order of the structure's list, and are given only where an element's atoms differ by 0.05 e or more.", "A Bader charge is not an oxidation state: in a salt it's usually smaller, and in an alloy it also counts how the atoms share the space.", "Our own script averages the atoms' charges, and gives any maximum of the density on a bond between two like atoms of a non-metal or metalloid to those atoms.", "Electrons between the atoms, as in an electride, count as an atom's unless the density has a maximum there.", "The values leave out spin–orbit coupling.", "The remaining notes are on the crystal's structure and ground state.", "r²SCAN puts the magnetic metals Cr, Fe and Co too low in energy beside many of their compounds, so one that has been made can seem unstable, most of all where that element is among its competing phases.", "r²SCAN can give a metal moments that are too large, or that the real one lacks, and can choose the wrong order."], "caution": "The crystal's structure or ground state is in some doubt; see the notes after the results.", "structure": {"cell": {"a": 5.221, "b": 7.1, "c": 2.646}, "sites": [["Co", "2a", 0, 0, 0], ["Co", "4f", 0.25, 0.25, 0.5], ["Pt", "2b", 0.5, 0, 0]], "relaxed_in": "r²SCAN", "starting_structure": "a calculated one from the Alexandria database"}, "values": {"mean_charges_e": {"Co": 0.26, "Pt": -0.79}, "charges_of_unlike_sites_e": {"Co1": 0.16, "Co2": 0.32}, "mean_basin_volumes_Å3": {"Co": 10.8, "Pt": 16.6}}, "ground_state": {"method": "r²SCAN", "program": "our DFT code", "energy_above_hull_meV_per_atom": 96, "magnetic_order": "ferromagnetic"}, "notes_on_the_results": {"notes": ["The remaining notes are on the crystal's structure and ground state.", "The crystal lies 96 meV per atom above another structure of this formula, one from the Materials Project in space group P6_3/mmc."]}, "run_times": {"this_property": ["Our DFT code, r²SCAN single point with Bader charges (4 atoms, 4,394 k-points, spin-polarised): 62 s on 16 vCPUs (Intel Xeon)."]}}